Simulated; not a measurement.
{"formula": "CmZnPO", "space_group": "R-3m", "property": "orbital make-up of the electronic states", "method": {"name": "r²SCAN, with Löwdin's projections of the states", "program": "our DFT code", "known_error": "In our tests on 61 crystals, our DFT code and VASP agreed within 0.05 eV on a centre and 1 point on a share nine times in ten, but another choice of orbitals often changes a share by 10 to 60% of itself, and typically moves a centre by 0.1 eV, or by 0.3 for an early metal's d and 0.7 for a metal's p."}, "notes": ["Our DFT code projects the states on free atoms' orbitals, made orthogonal by Löwdin's method, and our own script averages over energy, so counts and shares are approximate.", "A shell's centre is the mean energy of the middle 80% of its filled states, over all its element's atoms, and its marks are the means around their 10% and 90% points. Its count includes its share of the bonds, so a formally empty shell has one too.", "What a shell has below the lowest energy that is counted, as in the 2s bands of N, O and F, is left out, so its count can be short.", "In our tests against measurement (in arXiv:1505.05245 and arXiv:2007.11150), r²SCAN put the d states of Zn and Cd 1.6 to 3.2 eV too high.", "Energies are from the valence-band top, and states are counted down to −12 eV, or −17 for Zn 3d. A shell may have gaps between its marks, so its centre is a mean and needn't be a level. Weight in a distant band can pull a mark far out, and the centre too.", "In reality the 5f states of Cm are much changed by spin–orbit coupling and by correlation, which are left out, so their figures are only a rough guide.", "The shares of the highest filled and the lowest empty state are means over any states that are degenerate with them. Those within 0.3 eV can differ, since a flatter band nearby can outweigh that state.", "The rest of the states lies in shells that aren't named, such as most elements' outer s, or in no orbital, as between the atoms. Most metals' empty p shells aren't projected on, so their neighbours' counts and shares take in part of that weight.", "The d shell of Cm is wide enough to take in part of the neighbours' states, so its weight in the filled states can be too high.", "The remaining notes are on the crystal's structure and ground state.", "Nearly all the compounds of Cm from which the hull is built are copies of like elements' compounds, so a missing competing phase is likelier than usual.", "The gap in r²SCAN is typically 20 to 30% too narrow, by our tests.", "r²SCAN can choose the wrong magnetic order, or give one to a crystal that really has none."], "structure": {"cell": {"a": 3.945, "c": 30.802}, "sites": [["Cm", "6c", 0, 0, 0.1186], ["Zn", "6c", 0, 0, 0.3038], ["P", "6c", 0, 0, 0.3862], ["O", "6c", 0, 0, 0.1946]], "relaxed_in": "r²SCAN", "starting_structure": "a calculated one, made by putting other elements into a structure from the Materials Project or the Crystallography Open Database, with its cell estimated from like compounds, by learned potentials and a fit to DFT's volumes"}, "values": {"filled_shells": {"Cm 6d": {"electrons_per_atom": 1.5, "centre_eV": -4.42, "lower_mark_eV": -8.3, "upper_mark_eV": -1.9}, "Cm 5f": {"electrons_per_atom": 7.1, "centre_eV": -2.78, "lower_mark_eV": -3.9, "upper_mark_eV": -2.2}, "Zn 3d": {"electrons_per_atom": 10.0, "centre_eV": -7.31, "lower_mark_eV": -7.6, "upper_mark_eV": -6.8}, "P 3p": {"electrons_per_atom": 4.5, "centre_eV": -2.85, "lower_mark_eV": -6.2, "upper_mark_eV": -1.0}, "O 2p": {"electrons_per_atom": 4.8, "centre_eV": -4.37, "lower_mark_eV": -5.3, "upper_mark_eV": -2.4}}, "shares_within_0.3_eV_of_the_valence_band_top_percent": {"P 3p": 76, "Cm 5f": 8, "Cm 6d": 5, "Zn 3d": 5, "O 2p": 3, "the rest": 3}, "shares_within_0.3_eV_of_the_conduction_band_bottom_percent": {"Cm 5f": 43, "Cm 6d": 23, "P 3p": 4, "O 2p": 2, "the rest": 27}, "shares_of_the_highest_filled_state_percent": {"P 3p": 78, "Cm 5f": 9, "Zn 3d": 5, "O 2p": 3, "Cm 6d": 3, "the rest": 2}, "shares_of_the_lowest_empty_state_percent": {"Cm 5f": 37, "Cm 6d": 20, "P 3p": 3, "O 2p": 1, "the rest": 39}}, "ground_state": {"method": "r²SCAN", "program": "our DFT code", "energy_above_hull_meV_per_atom": 0, "magnetic_order": "antiferromagnetic"}, "run_times": {"this_property": ["Our DFT code, r²SCAN single point with density of states (16 atoms, 84 k-points, 756-point k-mesh for the density of states, spin-polarised): 28 s on 16 vCPUs (AMD EPYC)."]}}